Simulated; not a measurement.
{"formula": "Rb4NaTl3Br8", "space_group": "R-3m", "property": "spin–orbit splittings at the band edges", "method": {"name": "r²SCAN with spin–orbit coupling", "program": "dft", "known_error": "In our tests on 11 semiconductors with no atom heavier than tellurium, r²SCAN's split-off energies were typically 5% under the measured ones (in Carrier and Wei, arXiv:cond-mat/0403409), while its gaps are usually too narrow, and its spin splittings have had only one test against measurement (Sakano et al., arXiv:1205.3005)."}, "notes": ["The bands, and so the gap, were made self-consistent with spin–orbit coupling, with no atom moved.", "The crystal has an inversion, which with time reversal keeps every level twofold, so no band's spins are split.", "Coordinates of k are in the reciprocal axes of the conventional cell.", "The remaining notes are on the crystal's structure and ground state.", "Without spin–orbit coupling, the gap in r²SCAN+rVV10 of a halide of Tl or Pb is typically about 10% too narrow.", "With spin–orbit coupling a gap in r²SCAN+rVV10 is usually too narrow, so it needn't be nearer the real one than the gap without."], "values": {"r²SCAN_gap_without_the_coupling_eV": 3.81, "r²SCAN_gap_with_the_coupling_eV": 3.58, "valence_top_at": "zone-boundary point k = (0.5, 0, 0.5)", "conduction_bottom_at": "zone-boundary point k = (0, 0, 1.5)", "valence_spin_splitting_meV": 0, "valence_spin_splitting_coefficient_α_eV_Å": 0, "conduction_spin_splitting_meV": 0, "conduction_spin_splitting_coefficient_α_eV_Å": 0}, "structure": {"cell": {"a": 9.44, "c": 22.911}, "sites": [["Rb", "3a", 0, 0, 0], ["Rb", "9e", 0.5, 0, 0], ["Na", "3b", 0, 0, 0.5], ["Tl", "9d", 0.5, 0, 0.5], ["Br", "6c", 0, 0, 0.2478], ["Br", "18h", 0.1588, 0.8412, 0.5771]], "relaxed_in": "r²SCAN+rVV10", "starting_structure": "a calculated one from the Alexandria database"}, "ground_state": {"method": "r²SCAN+rVV10", "program": "dft", "energy_above_hull_meV_per_atom": 32, "magnetic_order": "none"}, "notes_on_the_results": {"notes": ["Without the coupling, the valence edge at the zone-boundary point k = (0.5, 0, 0.5) has three levels within 73 meV. With it, the second pair of levels there lies 16 meV lower than the first, and the third 82 meV lower. The closest fit to one threefold level has a split-off energy of 26 meV. That doesn't count as a value, since unrelated levels can fit so small an energy by chance.", "Without the coupling, the conduction edge isn't a threefold level that lies clear of the other bands, so it gets no split-off energy."]}, "run_times": {"this_property": ["r²SCAN single point, 2 runs (16 atoms): 6 s (16 k-points) and 14 s (4×4×4 k-mesh) on 4 vCPUs (Intel Xeon).", "r²SCAN single point with band energies (16 atoms, 16 k-points, bands at 30 k-points): 9 s on 16 vCPUs (Intel Xeon).", "r²SCAN single point with band energies (16 atoms, 16 k-points, bands at 20 k-points): 15 s on 4 vCPUs (Intel Xeon).", "r²SCAN+SOC single point with band energies (16 atoms, 16 k-points, with a search for the band edges over many further k-points): 15 s on 16 vCPUs (Intel Xeon).", "Together these used 8.7 vCPU-minutes."]}}